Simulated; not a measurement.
{"formula": "Y2S3", "space_group": "Pnma", "property": "point defect", "of": {"defect": "interstitial H"}, "method": {"name": "r²SCAN supercell at one k-point, searched from several starting structures in PBEsol, corrected for its size, and set against HSE06's band edges", "program": "VASP 6.6.1, with our DFT code for the band edges and the permittivity, and pydefect 0.10.1 for the correction", "known_error": "Hydrogen's levels were 0.07 eV from measured ones on average in eight semiconductors; formation energies were 0.5 eV off for Schottky and Frenkel pairs, nearly all in halides, and a like calculation of neutral oxygen vacancies was 0.8 eV off."}, "notes": ["Charges from +1 to −1 were calculated, in a supercell of 60 atoms whose images lie 10.5 Å apart. There, at one mean-value k-point, away from Γ, VASP relaxed twelve defect structures with PBEsol, and then, with r²SCAN, the best at each charge that the defect held. A relaxation stops, often at its first step in the second functional, once it is predicted to gain under 4 meV more in the first or 8 meV in the second, and that gain is counted. One that runs out of steps may have up to 50 meV left. The size correction (after Kumagai and Oba) uses a static permittivity of 16.5 to 18.2 by axis.", "H₂ is taken as no richer than at 1000 K and 1 bar, and all else is at 0 K. Steam and hydrogen's other gaseous compounds are counted only as solids at 0 K, so in a crystal that hydrogen reduces easily the true formation energy is higher.", "Only its likeliest places were calculated, so a lower one may have been missed. Only the nearest neighbours are listed, so longer bonds may be left out.", "The remaining notes are on the crystal's structure and ground state.", "A real form can lie above another if it is made at high pressure or temperature. DFT can also misrank two forms, as r²SCAN puts rutile above anatase, and hcp Co above bcc."], "caution": "The crystal's structure or ground state is in some doubt; see the notes after the results.", "structure": {"cell": {"a": 10.638, "b": 3.872, "c": 10.512}, "sites": [["Y", "4c", 0.0099, 0.25, 0.1869], ["Y", "4c", 0.1916, 0.25, 0.5046], ["S", "4c", 0.1188, 0.25, 0.9445], ["S", "4c", 0.273, 0.25, 0.1949], ["S", "4c", 0.4535, 0.25, 0.8729]], "relaxed_in": "r²SCAN", "starting_structure": "a calculated one from the Materials Project"}, "values": {"host_band_gap_eV": 1.45, "stable_charges": [1, -1], "transition_levels": [{"charges": "+1/-1", "above_valence_band_eV": 1.23, "below_conduction_band_eV": 0.23}], "formation_energy_with_fermi_level_at_valence_band_top_eV": {"+1": 0.05, "-1": 2.5}, "formation_energy_with_fermi_level_in_mid_gap_eV": 0.77, "growth_for_these_energies": {"favours_the_defect": "most", "chemical_potentials_from_elements_at_0_K_eV": {"H": -0.71}, "in_equilibrium_with": ["H₂ gas at 1000 K and 1 bar"]}}, "ground_state": {"method": "r²SCAN", "program": "our DFT code", "energy_above_hull_meV_per_atom": 17, "magnetic_order": "none"}, "notes_on_the_results": {"notes": ["Aligned by the mean electrostatic potential, HSE06's valence-band top lies 0.37 eV below r²SCAN's, and its conduction-band bottom 0.08 eV above r²SCAN's, whose gap is 1.00 eV with the supercell's settings. Unless it is said below, a deep level stays put while those edges move, so its depth changes by that edge's shift.", "The level (+1/−1) takes more than one electron at once (negative U), and there the charge 0 lies 0.20 eV higher by a hydrogen-like estimate.", "At a charge of +1, it has 1 S at 1.39 Å. At a charge of −1, it has 3 Y at 2.16 to 2.19 Å.", "The remaining notes are on the crystal's structure and ground state.", "The crystal lies 17 meV per atom above another structure of this formula, one built by analogy with a form of Tm₂S₃, in space group Ia-3.", "Another structure of this formula, a measured one (COD 4030479) in space group P2_1/m, lies 7 meV per atom below the crystal.", "At its size, the gap in r²SCAN is typically 20 to 40% too narrow, by our tests, and can be under half the real one."]}, "run_times": {"this_property": ["Our DFT code, r²SCAN single point (20 atoms, 24 k-points): 11 s on 4 vCPUs (Intel Xeon).", "Our DFT code, HSE06 single point (20 atoms, 32 k-points): 57 s on 32 vCPUs (Intel Xeon).", "Our DFT code, r²SCAN single point with band energies (20 atoms, 48 k-points, bands at 4 k-points): 18 s on 4 vCPUs (Intel Xeon).", "Our DFT code, r²SCAN DFPT Γ-point phonons, permittivity and Born charges with their ground state (20 atoms, 72 k-points, further k-points of its own for the field's response): 2.7 min on 16 vCPUs (AMD EPYC).", "pydefect, finite-size charge corrections, 12 runs: 2 s each on 4 vCPUs (AMD EPYC), summing to 24 s.", "Its runs, timed or not, include those on the perfect crystal, and any on an element, but not those behind its hull of competing phases."]}}